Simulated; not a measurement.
{"formula": "AtCl3", "space_group": "Cmc2_1", "property": "lattice thermal conductivity", "of": {"temperature_K": 600}, "method": {"name": "the phonons' Boltzmann equation with three-phonon, four-phonon and isotope scattering, and wave-like tunnelling between branches, on forces from r²SCAN+rVV10", "program": "The DFT code, phono3py 4.13 and FourPhonon 1.3, with our own scripts for the force constants", "known_error": "In our tests near 300 K, some in PBEsol, crystals that were too anharmonic for this method or had imaginary modes came out at 0.3 to 4 times the measured value."}, "notes": ["An element's sites are numbered in the order in which the structure lists them.", "At is taken as one isotope, and the defects that radioactive decay leaves in a real crystal, which lower its conductivity, are left out.", "Wavevectors q are in the reciprocal axes of the conventional cell. After ≡ comes the shortest equivalent one.", "The vibrations are calculated without spin–orbit coupling, which can shift them with such heavy atoms.", "The remaining notes are on the crystal's structure and ground state.", "Nearly all the compounds of At from which the hull is built are copies of like elements' compounds, so a missing competing phase is likelier than usual.", "Spin–orbit coupling, left out unless a result names it, is strong in At. In our r²SCAN tests it raised four astatides' formation energies by 0.2 eV per At atom, lowered KAtF₄'s by as much, and narrowed the astatides' gaps by up to 0.9 eV.", "The gap of a halide in r²SCAN+rVV10 is typically 25 to 35% too narrow, by our tests."], "caution": "Some of these results are doubtful; see the notes after them.", "structure": {"cell": {"a": 6.51, "b": 9.624, "c": 7.828}, "sites": [["At", "4a", 0, 0.1662, 0], ["Cl", "4a", 0, 0.0889, 0.3413], ["Cl", "4a", 0, 0.2672, 0.7112], ["Cl", "4a", 0, 0.4017, 0.1281]], "relaxed_in": "r²SCAN+rVV10", "starting_structure": "a guess, made by putting other elements into another crystal's structure, with its cell estimated from like compounds, by learned potentials and a fit to DFT's volumes"}, "values": {"conductivity_W_per_m_K": null}, "ground_state": {"method": "r²SCAN+rVV10", "program": "dft", "energy_above_hull_meV_per_atom": 24, "magnetic_order": "none"}, "notes_on_the_results": {"notes": ["The conductivity isn't settled, since in displacements as large as thermal motion's at 600 K the cubic forces are 30.9% of the harmonic ones, and we trust force constants of the lattice at rest only up to 30%. The fitted force constants give no imaginary phonon.", "Its phonons' widths are on average 23.9% of their frequencies, counting none as over 100%, where we trust this perturbation theory only up to 8%. Without four-phonon scattering, whose calculated rates are unsure once they are so high, the mean width would be 12.4%. Much of the heat would pass by tunnelling between modes, which this method overestimates in a crystal of weakly bound layers, chains or molecules. The solution itself came to 0.29 W/(m K), as a mean over directions. That and the figures below may be far off, and count as no values. In our tests, crystals that were too anharmonic mostly came out at 0.4 to 0.9 times their measured conductivities, but CuI at 4 times. The force constants were fitted to the forces in 178 randomly displaced supercells, with Born charges found by perturbation theory with r²SCAN.", "By direction, the solution came to 0.14 W/(m K) along a, 0.30 along b and 0.42 along c. The lowest isn't settled, since much of it is tunnelling between modes, which this method overestimates across weakly bound layers or chains. The middle principal value, 0.30, may be too high, since 68% of it is tunnelling between modes, which this method overestimates across weakly bound chains or molecules.", "The heat capacity is 1.33 MJ/(m³ K). In displacements as large as classical thermal motion's, the cubic forces are 31% of the harmonic ones. The strongest bonds set that figure, which says little of a loosely held atom. Over all the modes, most of which carry little heat, the phonons' widths are on average 23.9% of their frequencies, and would be 12.4% without four-phonon scattering. Four-phonon collisions make 37% of the scattering of those that carry the heat.", "Half of the heat is carried by phonons below 22 cm⁻¹, and nine tenths below 160, in a spectrum that reaches 332 and whose widest gap runs from 251 to 291. Half is carried by free paths of over 2.4 nm, in modes that hold 1.3% of the heat capacity. Half is carried by phonons that are faster than 1.4 km/s, and half by those that live longer than 1.6 ps. These medians follow whichever modes still carry the heat, so more scattering can raise them.", "By frequency, in steps of 25 cm⁻¹ from zero, the shares of the heat are 59, 22, 4, 3, 2, 0, 0, 1 and 5%, with 4% above 225. By branch, counted from the lowest at each wavevector, the first 6 carry 21, 27, 27, 4, 3 and 2%, and the other 18 together 16%.", "These are the 8 modes with the largest shares of the heat on this mesh of 1,386 wavevectors, each with its number of equivalent wavevectors, its frequency, speed and lifetime, and their joint share: branch 3 at q = (0, 0, 1/9), ×2, 15 cm⁻¹, 3.0 km/s, 10 ps, 3.3%; branch 3 at q = (1/11, 0, 1/9), ×4, 16 cm⁻¹, 2.7 km/s, 6.9 ps, 3.0%; branch 3 at q = (1/11, 1/7, 1/9), ×8, 22 cm⁻¹, 2.8 km/s, 3.2 ps, 2.8%; branch 3 at q = (0, 1/7, 1/9), ×4, 22 cm⁻¹, 2.9 km/s, 4.0 ps, 2.1%; branch 3 at q = (0, 1/7, 0), ×2, 12 cm⁻¹, 2.4 km/s, 9.4 ps, 2.0%; branch 3 at q = (1/11, 1/7, 0), ×4, 13 cm⁻¹, 2.1 km/s, 6.3 ps, 1.7%; branch 2 at q = (0, 1/7, 0), ×2, 8 cm⁻¹, 1.6 km/s, 14 ps, 1.4%; branch 2 at q = (1/11, 1/7, 1/9), ×8, 11 cm⁻¹, 1.6 km/s, 4.4 ps, 1.3%. The modes nearest Γ also stand for the longer waves that the mesh misses, so their shares, and those of the lowest frequencies, depend on the mesh. The four-phonon rates are sampled at random, so the lifetime and share of a mode that is scattered mostly that way can be far off.", "It would be 32% higher without four-phonon scattering, the same with one isotope of each element, and 1% lower by relaxation times, which treat every collision as resisting the flow. Tunnelling between modes gives 56% of it, or 0.16 W/(m K), which is left out of the shares of the heat above. Our own correction for the longest sound waves, which phono3py's mesh samples poorly, gives 4% of the conductivity. In grains of 100 nm, whose walls scatter every phonon, it is 0.28 W/(m K), or 97% as much. That includes 0.16 W/(m K) of tunnelling, which was calculated again with the walls' scattering added to the modes' widths. Of the heat in those grains, tunnelling aside, half is carried below 23 cm⁻¹ and nine tenths below 196, and the lowest three branches carry 74%. Tunnelling isn't calculated again for the mean values without four-phonon scattering and with one isotope of each element, but is held at 0.16 W/(m K).", "By the fitted force constants, the lowest optical mode at Γ is 38 cm⁻¹, moving the atoms mostly along a, with 79% of its kinetic energy on Cl (40% on Cl1 and 22% on Cl3) and 21% on At; and the lowest mode of the waves that double the cell, at the zone-boundary point q = (1, 0, 0) ≡ (0, 1, 0), is 24 cm⁻¹, moving the atoms mostly along a, with 55% of its kinetic energy on At and 45% on Cl (22% on Cl3 and 14% on Cl2). Under 40 cm⁻¹ the fit can be off by tens of cm⁻¹, and can hide a weak instability. A mode can be low because its atoms are heavy, so these shares needn't show which atom is held most loosely.", "At 600 K its phonons are strongly damped. Heat then also shifts their frequencies, which is left out, and can change the value by a third or more.", "A separate calculation of its harmonic spectrum, by frozen waves, found no imaginary mode at its own wavevectors.", "The remaining notes are on the crystal's structure and ground state.", "The crystal lies 24 meV per atom above another structure of this formula, one built by analogy with a form of ICl₃, in space group P-1, made of separate At₂Cl₆ molecules."]}, "run_times": {"this_property": ["Drawing of randomly displaced supercells: 2 s on 4 vCPUs (AMD EPYC).", "r²SCAN+rVV10 single point, 168 runs: from 14 s (24 atoms, 12 k-points) to 79 s (40 atoms, 18 k-points) on 16 vCPUs, summing to 80 min.", "r²SCAN+rVV10 single point, 14 runs (24 atoms): from 84 s (9 k-points) to 2.0 min (2×2×2 k-mesh) on 4 vCPUs (Intel Xeon), summing to 24 min.", "r²SCAN DFPT permittivity and Born charges with their ground state (8 atoms, 60 k-points, 240-point k-mesh for the field's response in a reduced basis, 400-point k-mesh for the sum of the electric susceptibility): 2.0 min on 16 vCPUs (AMD EPYC).", "phono3py and FourPhonon, phonon Boltzmann transport with three-phonon scattering and randomly sampled four-phonon processes, after a fit of force constants to given forces (8 atoms, 1,386 three-phonon q-points): 5.4 min on 16 vCPUs (AMD EPYC).", "Together these used 25 vCPU-hours."]}}